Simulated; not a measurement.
{"formula": "Ca3CrN3", "space_group": "Cmcm", "property": "Bader charges", "method": {"name": "r²SCAN, with Bader's analysis of the density", "program": "our DFT code", "known_error": "In our tests on over 100 crystals, our DFT code's and VASP's mean charges of an element differed by 0.01 e in the median, and by about 0.3 e at most, in perchlorates, where our DFT code's match a calculation with all the electrons."}, "notes": ["Sites are numbered by element in the order of the structure's list, and are given only where an element's atoms differ by 0.05 e or more.", "A Bader charge is not an oxidation state: in a salt it's usually smaller, and in an alloy it also counts how the atoms share the space.", "Our own script averages the atoms' charges, and gives any maximum of the density on a bond between two like atoms of a non-metal or metalloid to those atoms.", "The remaining notes are on the crystal's structure and ground state.", "r²SCAN can choose the wrong magnetic order, or give one to a crystal that really has none."], "caution": "The crystal's structure or ground state is in some doubt; see the notes after the results.", "structure": {"cell": {"a": 8.437, "b": 10.199, "c": 5.018}, "sites": [["Ca", "4c", 0, 0.1078, 0.25], ["Ca", "8g", 0.2157, 0.3828, 0.25], ["Cr", "4c", 0, 0.6951, 0.25], ["N", "4c", 0, 0.875, 0.25], ["N", "8g", 0.1914, 0.628, 0.25]], "relaxed_in": "r²SCAN", "starting_structure": "a measured one from the Crystallography Open Database"}, "values": {"mean_charges_e": {"Ca": 1.42, "Cr": 0.91, "N": -1.73}, "charges_of_unlike_sites_e": {"N1": -1.77, "N2": -1.71}, "mean_basin_volumes_Å3": {"Ca": 13.0, "Cr": 15.9, "N": 17.7}}, "ground_state": {"method": "r²SCAN", "program": "our DFT code", "energy_above_hull_meV_per_atom": 0, "magnetic_order": "antiferromagnetic"}, "notes_on_the_results": {"notes": ["The remaining notes are on the crystal's structure and ground state.", "An estimate puts this formula's other structure higher. It rests on a stored DFT result in our DFT code's r²SCAN+rVV10, shifted by a fit to the scale of our DFT code's r²SCAN. Only the shift depends on a structure that a learned potential relaxed.", "Without a U, the gap in r²SCAN of a compound with moments on an open d shell can be several times too narrow."]}, "run_times": {"this_property": ["Our DFT code, r²SCAN single point with Bader charges (14 atoms, 192 k-points, spin-polarised): 39 s on 16 vCPUs (Intel Xeon)."]}}